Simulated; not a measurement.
{"formula": "Y3CoAlS7", "space_group": "P6_3", "property": "surface energy and band edges", "of": {"face": "(1 1 -2 0)", "termination": "Y, with YS at 0.66 Å beneath it as cut"}, "method": {"name": "r²SCAN on a slab, with HSE06 for the band edges that are marked so", "program": "dft", "known_error": "Magnets with a gap are untested, and on ten faces of other crystals ionisation energies were on average 0.8 eV too low in r²SCAN and 0.4 eV off in HSE06, and up to 1.7 and 1.1 too low."}, "notes": ["Those differ slightly, which adds to the error of any difference between the runs, and can by itself fail a check.", "The slab was started in the crystal's magnetic order, and no other was tried at the face.", "The band edges are the crystal's own, and leave out the face's states in the gap.", "The moments are sizes, for each element's outermost atoms, however deep those lie. Each is within a sphere whose radius is about 0.4 of its atom's shortest bond, so a change in that bond at the face changes the value by that alone.", "The cut isn't flat, but goes round some atoms.", "The cut breaks 13.7 Y–S (2.75 to 2.99 Å) bonds per nm², for the two new faces together.", "The slab's atoms weren't shaken in DFT, so any distortion that orders the orbitals at the face may have been missed. In our tests with a U on six faces whose ions have a choice of orbitals, shaking lowered two surface energies, by 12 and 23%.", "The slab is bare and stoichiometric. A learned potential (PET-OMat) chose its cut and starting positions, from which r²SCAN relaxed it, with its middle held. A reconstruction may have been missed.", "The remaining notes are on the crystal's structure and ground state.", "r²SCAN can choose the wrong magnetic order, or give one to a crystal that really has none."], "caution": "Some of these results are doubtful; see the notes after them.", "structure": {"cell": {"a": 9.6, "c": 6.146}, "sites": [["Y", "6c", 0.1543, 0.3777, 0], ["Co", "2a", 0, 0, 0.3281], ["Al", "2b", "1/3", "2/3", 0.426], ["S", "2b", "1/3", "2/3", 0.7887], ["S", "6c", 0.0912, 0.5698, 0.2713], ["S", "6c", 0.1019, 0.2351, 0.5929]], "relaxed_in": "r²SCAN", "starting_structure": "a calculated one from the Materials Project", "slab": {"atoms": 144, "thickness_A": 28.8, "surface_cell": {"a": 6.15, "b": 16.64, "gamma": 90.0}}}, "values": {"surface_energy_J_per_m2": 0.81, "ionisation_energy_eV": 4.4, "electron_affinity_eV": 3.73, "ionisation_energy_hse06_eV": 5.02, "electron_affinity_hse06_eV": 2.53, "gap_at_face_eV": 0.52, "filled_surface_states_above_valence_top_eV": 0.15, "tensile_surface_stress_averaged_over_directions_N_per_m": 0.4, "outer_atoms_move_out_from_slab_middle_A": {"Y": -0.45}, "moment_within_spheres_of_topmost_atoms_μB": {"Co": {"least": 1.13, "greatest": 2.41}}, "their_moment_within_spheres_in_the_crystal_μB": {"Co": 2.43}}, "ground_state": {"method": "r²SCAN", "program": "dft", "energy_above_hull_meV_per_atom": 29, "magnetic_order": "antiferromagnetic", "kind_of_order_is_decided_in_this_method": false}, "notes_on_the_results": {"notes": ["The band edges in HSE06 rest on its gap for the crystal, of 2.49 eV. For the crystal, HSE06 was started in more than one way, since it can stay in whichever state of an open shell it begins with. The run that is given began from a filling of the orbitals that a search in PBEsol+U had found, with a U on the d or f orbitals in its semilocal first stage alone. It ends 0.7 meV per atom below the state that HSE06 reaches from r²SCAN's moments alone, on the same structure, though in another build of the DFT code. Its orbitals have less symmetry than the structure, which wasn't relaxed in that state. A distortion would probably widen the gap, and an edge may lie at only some of the k-points that the structure makes equivalent. Another state of the electrons lies only 0.7 meV per atom above this one in HSE06, and has a gap of about 1.9 eV, so the result hangs on a very small difference in energy.", "In HSE06 the crystal and the slab may have their open shells in different states, so its band edges are less sure. Unlike the crystal's, the slab's run in HSE06 was started only from its moments.", "Another cut of this face, which the learned potential puts about as low or lower, wasn't calculated to the end or failed a check.", "The remaining notes are on the crystal's structure and ground state.", "In its magnetic order, a distortion shifts atoms by up to 0.02 Å, which is averaged out in the structure that is given.", "Without a U, the gap in r²SCAN of a compound with moments on an open d shell can be several times too narrow."]}, "run_times": {"this_property": ["The learned potential PET-OMat, first guess at the structure, which DFT may not use (48 atoms): 8 s on 4 vCPUs (Intel Xeon).", "The learned potential PET-OMat, screening and relaxations of candidate slabs, 5 runs: from 9 s (at most 96 atoms) to 6.3 min (at most 200 atoms, 6 faces) on 16 vCPUs, summing to 16 min.", "r²SCAN relaxation in a fixed cell, 8 runs (spin-polarised, cell with vacuum): from 2.4 min (48 atoms, 12 k-points, 7 steps) to 20 min (144 atoms, 8 k-points, 6 steps) on 16 vCPUs (AMD EPYC), summing to 81 min.", "r²SCAN relaxation in a fixed cell (240 atoms, 4 k-points, spin-polarised, cell with vacuum, 7 steps): 19 min on 32 vCPUs (AMD EPYC).", "r²SCAN single point, 15 runs (spin-polarised): from 40 s (48 atoms, 6 k-points, cell with vacuum) to 27 min (48 atoms, 280 k-points) on 16 vCPUs (AMD EPYC), summing to 99 min.", "r²SCAN single point, 5 runs (240 atoms, spin-polarised, cell with vacuum): from 19 min (6 k-points) to 63 min (20 k-points) on 32 vCPUs (AMD EPYC), summing to 3.1 h.", "r²SCAN single point with band energies, 5 runs (spin-polarised): from 25 s (48 atoms, 8 k-points, bands at 1 k-point) to 18 min (144 atoms, 10 k-points, bands at 17 k-points, cell with vacuum) on 16 vCPUs (AMD EPYC), summing to 45 min.", "r²SCAN single point with band energies (240 atoms, 6 k-points, bands at 14 k-points, spin-polarised, cell with vacuum): 36 min on 32 vCPUs (AMD EPYC).", "HSE06 single point with band energies (48 atoms, 8 k-points, bands at 2 k-points, spin-polarised): 4.7 min on 32 vCPUs (AMD EPYC).", "PBEsol+U single point (48 atoms, 4 k-points, spin-polarised): 78 s on 4 vCPUs (Intel Xeon).", "PBEsol+U single point (48 atoms, 4 k-points, spin-polarised): 19 s on 16 vCPUs (Intel Xeon).", "PBEsol+U search for the lowest filling of the orbitals (48 atoms, 4 k-points, spin-polarised, light settings): 11 min on 4 vCPUs (Intel Xeon).", "HSE06 single point with band energies (48 atoms, 8 k-points, bands at 2 k-points, spin-polarised): 1.7 h on 32 vCPUs (Intel Xeon).", "HSE06 single point, 2 runs (48 atoms, 6 k-points, spin-polarised, cell with vacuum): 8.3 to 8.5 min each on 16 vCPUs (AMD EPYC).", "HSE06 single point (96 atoms, 3 k-points, spin-polarised, cell with vacuum): 12 min on 32 vCPUs (AMD EPYC).", "Together these used 262 vCPU-hours.", "These runs were for 6 cuts of its faces together."]}}